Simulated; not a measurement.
{"formula": "La6RhAg5", "space_group": "Cmmm", "property": "electric field gradients and quadrupole couplings", "method": {"name": "r²SCAN", "program": "dft", "known_error": "In our tests on 74 crystals, 83 quadrupole couplings of various elements lay typically 10% from the measured ones, and within 25% four times in five, though small ones can be far off."}, "notes": ["The gradients are for atoms at rest. Vzz is the tensor's principal value of largest size. A coupling is the size of eQVzz/h, for the isotope's tabulated quadrupole moment Q (Stone, IAEA, INDC(NDS)-0833, 2021). A site's number counts its element's sites in the structure's order."], "caution": "Some of these results are doubtful; see the notes after them.", "structure": {"cell": {"a": 5.296, "b": 16.009, "c": 7.588}, "sites": [["La", "4k", 0, 0, 0.2324], ["La", "8n", 0, 0.3449, 0.2421], ["Rh", "2b", 0.5, 0, 0], ["Ag", "2c", 0.5, 0, 0.5], ["Ag", "4i", 0, 0.1833, 0], ["Ag", "4j", 0, 0.172, 0.5]], "relaxed_in": "r²SCAN", "starting_structure": "a calculated one from the Alexandria database"}, "values": {"sites": {"La1": {"Vzz_1e21_V_per_m2": 3.58, "asymmetry": 0.9, "Vzz_axis": "along b", "isotope": "139La", "quadrupole_coupling_size_MHz": 17.8, "highest_NQR_line_MHz": 3.48}, "La2": {"Vzz_1e21_V_per_m2": -1.63, "asymmetry": 0.39, "Vzz_axis": "at 46° to its shortest bond (to Rh)", "isotope": "139La", "quadrupole_coupling_size_MHz": 8.1, "highest_NQR_line_MHz": 1.71}, "Rh": {"Vzz_1e21_V_per_m2": 2.78, "asymmetry": 0.61}, "Ag1": {"Vzz_1e21_V_per_m2": -4.9, "asymmetry": 0.26}, "Ag2": {"Vzz_1e21_V_per_m2": 1.5, "asymmetry": 0.29}, "Ag3": {"Vzz_1e21_V_per_m2": 2.37, "asymmetry": 0.74}}}, "ground_state": {"method": "r²SCAN", "program": "dft", "energy_above_hull_meV_per_atom": 28, "magnetic_order": "none"}, "notes_on_the_results": {"notes": ["At Rh, Ag1, Ag2 and Ag3, a coarser mesh of k-points may change the gradient by up to a quarter, or by 0.04 × 10²¹ V/m² where it is small.", "Where the asymmetry is near 1, Vzz's sign and axis say little."]}, "run_times": {"this_property": ["r²SCAN single point with electric field gradients, 2 runs (12 atoms): 17 s (320 k-points) and 27 s (576 k-points) on 16 vCPUs (AMD EPYC)."]}}